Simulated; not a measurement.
{"formula": "TiCo2Au", "space_group": "P4/mmm", "property": "optical response and colour of a metal", "method": {"name": "r²SCAN", "program": "dft", "known_error": "In our tests on 21 metals, its reflectance near 633 nm missed the measured one by 4 percentage points in the median, but by 19 to 28 in copper, TiN and AuAl₂, and in an earlier test by 38 in VN."}, "notes": ["The spectrum is that of independent particles, without local fields or spin–orbit coupling. The free electrons' damping isn't calculated, but taken as 0.1 eV. The transitions between bands are smeared by 0.1 eV, and their lifetimes, which would smooth peaks and dips, are left out.", "A reflectance is a flat surface's at normal incidence, and the colour is that of its mirror reflection in daylight. They and ε are means over polarisations. The film is free-standing and has that mean ε, and the sunlight is AM1.5G. The sphere is far smaller than the wavelength, and a value for a range is a mean over photon energy.", "r²SCAN puts the filled d bands of Au too high, so any transitions from them begin too low, in a true metal by some tenths of an eV. These are the figures of the magnetic order that is given, and can change much with that order. The plasma energy and colour can be far off if the moments are false.", "The lowest plasmon is taken as the first energy at which ε₁ rises through zero with an ε₂ under 2, or under 5 if that zero is sharp. The strongest peak of energy loss can lie far higher. Over 8 eV ε₁ often grazes zero, so the plasmon can be many eV wide, and another zero could have counted. Its energy hasn't been tested against measurement.", "The remaining notes are on the crystal's structure and ground state.", "r²SCAN puts the magnetic metals Cr, Fe and Co too low in energy beside many of their compounds, so one that has been made can seem unstable, most of all where that element is among its competing phases.", "r²SCAN can give a metal moments that are too large, or that the real one lacks, and can choose the wrong order."], "values": {"unscreened_plasma_energy_of_free_electrons_eV": 3.47, "least_unscreened_plasma_energy_over_polarisations_eV": 3.23, "polarisation_of_plasmon_and_onset": "none, as they are those of the mean ε", "lowest_plasmon_eV": 12.35, "interband_onset_eV": null, "reflectance_percent": {"450 nm": 66, "550 nm": 66, "633 nm": 66, "650 nm": 66}, "permittivity_at_633_nm": {"ε1": 5.2, "ε2": 52}, "interband_ε2": {"0.5 eV": 12, "0.75 eV": 16, "1 eV": 24, "1.25 eV": 36, "1.5 eV": 49, "2 eV": 51, "3 eV": 22, "5 eV": 5.4}, "colour_CIELAB": {"L*": 85, "a*": 0, "b*": 1, "C*": 1}, "sunlight_absorbed_by_an_opaque_piece_percent": 37, "daylight_through_a_10_nm_film_percent": 9, "width_of_hyperbolic_range_eV": 0.0, "absorption_of_a_small_sphere_in_water_um2_per_um3": {"400 to 700 nm": 8.0, "700 to 1350 nm": 1.9}, "mean_interband_ε2_from_800_to_2500_nm": 27}, "structure": {"cell": {"a": 3.831, "c": 3.589}, "sites": [["Ti", "1a", 0, 0, 0], ["Co", "2e", 0, 0.5, 0.5], ["Au", "1c", 0.5, 0.5, 0]], "relaxed_in": "r²SCAN", "starting_structure": "a calculated one from the Alexandria database"}, "ground_state": {"method": "r²SCAN", "program": "dft", "energy_above_hull_meV_per_atom": 114, "magnetic_order": "ferrimagnetic"}, "notes_on_the_results": {"notes": ["The free electrons' plasma energy is 3.47 eV (3.6 across c and 3.2 along c). The mean ε₁ first rises through zero at 0.52 eV, but with an ε₂ of 20 that is too damped to count as a plasmon. The lowest zero that is sharp, or has little loss, is the plasmon at 12.35 eV.", "Up to 8 eV, the mean ε₂ of the transitions between bands has local peaks of 52 at 1.7 eV and 6.2 at 7.1 eV. It is already over 1 at 0.3 eV, the lowest energy that is looked at, so no onset is given. A clear window, in which it stays under 1 just above the plasmon, is looked for only where the plasmon lies under 5 eV.", "The absorption of a small sphere of it in water has no strong, clear peak between 0.5 and 5 eV, but rises to 98 μm² per μm³ by 5 eV. The sphere's plasmon needs ε₁ near −3.5 and a small ε₂.", "From 6.23 eV to 7.04 eV, ε₁ is negative for one polarisation and positive for another, and that is the widest of several such stretches. But to count as hyperbolic it has to be larger in size than ε₂ in both, and no such range is 0.05 eV wide. Within that stretch it comes nearest at 6.45 eV, where ε is 0.53 + 4.9i across c and −0.43 + 3.6i along c."]}, "run_times": {"this_property": ["r²SCAN single point with independent-particle optics (4 atoms, 3,744 k-points, 1,872-point k-mesh for the optics, 68 bands, k·p interpolation between the k-points, spin-polarised): 1.8 min on 4 vCPUs (Intel Xeon)."]}}